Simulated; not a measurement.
{"formula": "LaV3O9", "space_group": "P2_1/m", "property": "orbital make-up of the electronic states", "method": {"name": "r²SCAN, with Löwdin's projections of the states", "program": "our DFT code", "known_error": "In our tests on 61 crystals, our DFT code and VASP agreed within 0.05 eV on a centre and 1 point on a share nine times in ten, but another choice of orbitals often changes a share by 10 to 60% of itself, and typically moves a centre by 0.1 eV, or by 0.3 for an early metal's d and 0.7 for a metal's p."}, "notes": ["Our DFT code projects the states on free atoms' orbitals, made orthogonal by Löwdin's method, and our own script averages over energy, so counts and shares are approximate.", "A shell's centre is the mean energy of the middle 80% of its filled states, over all its element's atoms, and its marks are the means around their 10% and 90% points. Its count includes its share of the bonds, so a formally empty shell has one too.", "What a shell has below the lowest energy that is counted, as in the 2s bands of N, O and F, is left out, so its count can be short.", "Energies are from the valence-band top, and states are counted down to −12 eV. A shell may have gaps between its marks, so its centre is a mean and needn't be a level. Weight in a distant band can pull a mark far out, and the centre too.", "The shares of the highest filled and the lowest empty state are means over any states that are degenerate with them. Those within 0.3 eV can differ, since a flatter band nearby can outweigh that state.", "The rest of the states lies in shells that aren't named, such as most elements' outer s, or in no orbital, as between the atoms. Most metals' empty p shells aren't projected on, so their neighbours' counts and shares take in part of that weight.", "The d shell of La is wide enough to take in part of the neighbours' states, so its weight in the filled states can be too high.", "The f shell of La is empty in the free atom, so its count is mixed in from other states, and its weight in the filled states depends much on the projection.", "The remaining notes are on the crystal's structure and ground state.", "In our tests on thirteen oxides of pentavalent V, the gap in r²SCAN was from 13% narrower than the measured one to 30% wider, and more often wider."], "values": {"filled_shells": {"La 5d": {"electrons_per_atom": 1.0, "centre_eV": -2.82, "lower_mark_eV": -3.9, "upper_mark_eV": -1.1}, "La 4f": {"electrons_per_atom": 0.2, "centre_eV": -1.86, "lower_mark_eV": -3.3, "upper_mark_eV": -0.6}, "V 3d": {"electrons_per_atom": 2.9, "centre_eV": -3.14, "lower_mark_eV": -4.5, "upper_mark_eV": -1.6}, "O 2p": {"electrons_per_atom": 4.7, "centre_eV": -2.2, "lower_mark_eV": -4.2, "upper_mark_eV": -0.6}}, "shares_within_0.3_eV_of_the_valence_band_top_percent": {"O 2p": 96, "V 3d": 2, "the rest": 1}, "shares_within_0.3_eV_of_the_conduction_band_bottom_percent": {"V 3d": 75, "O 2p": 19, "La 5d": 2, "La 4f": 1, "the rest": 3}, "shares_of_the_highest_filled_state_percent": {"O 2p": 97, "V 3d": 1, "the rest": 1}, "shares_of_the_lowest_empty_state_percent": {"V 3d": 80, "O 2p": 14, "La 5d": 3, "La 4f": 1, "the rest": 2}}, "structure": {"cell": {"a": 4.973, "b": 9.49, "c": 7.44, "beta": 100.25}, "sites": [["La", "2e", 0.0787, 0.25, 0.0011], ["V", "2e", 0.7359, 0.25, 0.3488], ["V", "4f", 0.4439, 0.5725, 0.3011], ["O", "2e", 0.0656, 0.25, 0.3534], ["O", "2e", 0.6143, 0.25, 0.125], ["O", "2e", 0.7168, 0.25, 0.723], ["O", "4f", 0.2225, 0.009, 0.1443], ["O", "4f", 0.2821, 0.1097, 0.7816], ["O", "4f", 0.3881, 0.5925, 0.5598]], "relaxed_in": "r²SCAN", "starting_structure": "a calculated one from the Materials Project"}, "ground_state": {"method": "r²SCAN", "program": "our DFT code", "energy_above_hull_meV_per_atom": 14, "magnetic_order": "none"}, "run_times": {"this_property": ["Our DFT code, r²SCAN single point with density of states (26 atoms, 60 k-points, 576-point k-mesh for the density of states): 41 s on 16 vCPUs (AMD EPYC)."]}}